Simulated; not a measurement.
{"formula": "La2CoRhN", "space_group": "P4/mmm", "property": "Bader charges", "method": {"name": "r²SCAN, with Bader's analysis of the density", "program": "our DFT code", "known_error": "In our tests on over 100 crystals, our DFT code's and VASP's mean charges of an element differed by 0.01 e in the median, and by about 0.3 e at most, in perchlorates, where our DFT code's match a calculation with all the electrons."}, "notes": ["A Bader charge is not an oxidation state: in a salt it's usually smaller, and in an alloy it also counts how the atoms share the space.", "Our own script averages the atoms' charges, and gives any maximum of the density on a bond between two like atoms of a non-metal or metalloid to those atoms.", "Electrons between the atoms, as in an electride, count as an atom's unless the density has a maximum there.", "The remaining notes are on the crystal's structure and ground state.", "r²SCAN can give a metal moments that are too large, or that the real one lacks, and can choose the wrong order.", "r²SCAN puts the magnetic metals Cr, Fe and Co too low in energy beside many of their compounds, so this crystal's energy above the hull may be too high."], "structure": {"cell": {"a": 5.154, "c": 3.653}, "sites": [["La", "2e", 0, 0.5, 0.5], ["Co", "1a", 0, 0, 0], ["Rh", "1c", 0.5, 0.5, 0], ["N", "1b", 0, 0, 0.5]], "relaxed_in": "r²SCAN", "starting_structure": "a calculated one from the Alexandria database"}, "values": {"mean_charges_e": {"La": 1.48, "Co": 0.11, "Rh": -1.47, "N": -1.6}, "mean_basin_volumes_Å3": {"La": 20.8, "Co": 15.8, "Rh": 27.8, "N": 11.7}}, "ground_state": {"method": "r²SCAN", "program": "our DFT code", "energy_above_hull_meV_per_atom": 168, "magnetic_order": "antiferromagnetic"}, "run_times": {"this_property": ["Our DFT code, r²SCAN single point with Bader charges (10 atoms, 448 k-points, spin-polarised): 19 s on 16 vCPUs (Intel Xeon)."]}}